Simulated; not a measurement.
{"formula": "Ti3Ni3PdAs4", "space_group": "Pm", "property": "plasma frequency and Fermi velocity", "method": {"name": "r²SCAN", "program": "The DFT code and BoltzTraP2 26.3.1", "known_error": "In our tests on 28 metals, its plasma frequencies missed the measured ones by 13% in the median and were mostly too high, most of all in the magnets Fe and FeSn, at 1.7 and 2.6 times the measured."}, "notes": ["BoltzTraP2 interpolated the bands from 910 irreducible k-points. The sums over the Fermi surface are at 300 K, without spin–orbit coupling. The plasma frequency is Drude's, unscreened. All electrons are taken to have one mean free path λ, which isn't calculated. Correlations that make electrons heavier are left out."], "caution": "Some of these results are doubtful; see the notes after them.", "structure": {"cell": {"a": 6.24, "b": 3.721, "c": 7.105, "beta": 90.56}, "sites": [["Ti", "1a", 0, 0, 0], ["Ti", "1a", 0.4947, 0, 0.8619], ["Ti", "1b", 0.5643, 0.5, 0.4846], ["Ni", "1a", 0.4159, 0, 0.2295], ["Ni", "1a", 0.8832, 0, 0.6182], ["Ni", "1b", 0.6634, 0.5, 0.1176], ["Pd", "1b", 0.1762, 0.5, 0.735], ["As", "1a", 0.2763, 0, 0.53], ["As", "1a", 0.798, 0, 0.3002], ["As", "1b", 0.2774, 0.5, 0.079], ["As", "1b", 0.7768, 0.5, 0.8029]], "relaxed_in": "r²SCAN", "starting_structure": "a calculated one from the Open Quantum Materials Database"}, "values": {"plasma_frequency_eV": 0.96, "rms_fermi_velocity_1e5_m_per_s": 1.64, "resistivity_times_mean_free_path_1e-16_ohm_m2": 93.7, "lowest_plasma_frequency_eV": 0.76, "highest_plasma_frequency_eV": 1.06, "resistivity_times_mean_free_path_along_best_axis_1e-16_ohm_m2": 72.2, "resistivity_times_mean_free_path_along_worst_axis_1e-16_ohm_m2": 144}, "ground_state": {"method": "r²SCAN", "program": "dft", "energy_above_hull_meV_per_atom": 12, "magnetic_order": "none"}, "notes_on_the_results": {"notes": ["The plasma frequency is 1.06 eV along b, 1.03 at 5° from [10−1] and 0.76 at 2° from [101], with a root mean square of 0.96. On their own k-mesh, these sums have 0.20 states per eV and atom at the Fermi level.", "The resistivity times λ is 72.2 × 10⁻¹⁶ Ω m² along b, 89.0 at 9° from [10−1] and 144 along [101], with a harmonic mean of 93.7.", "In this method it has few carriers, whose number rests on a slight overlap of the bands, so these figures are only rough."]}, "run_times": {"this_property": ["r²SCAN single point with band energies, 5 runs (11 atoms, 280 k-points): from 31 s (bands at 130 k-points) to 77 s (bands at 320 k-points) on 16 vCPUs (Intel Xeon), summing to 4.4 min.", "BoltzTraP2, band interpolation and Boltzmann transport, 3 runs (11 atoms): from 3 s (4 bands, 130 irreducible k-points) to 5 s (5 bands, 910 irreducible k-points) on 4 vCPUs (Intel Xeon), summing to 11 s.", "Together these used 71 vCPU-minutes."]}}